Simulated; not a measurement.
{"formula": "ScZrPdIn", "space_group": "P4mm", "property": "optical response and colour of a metal", "method": {"name": "r²SCAN", "program": "dft", "known_error": "In our tests on 21 metals, its reflectance near 633 nm missed the measured one by 4 percentage points in the median, but by 19 to 28 in copper, TiN and AuAl₂, and in an earlier test by 38 in VN."}, "notes": ["The spectrum is that of independent particles, without local fields or spin–orbit coupling. The free electrons' damping isn't calculated, but taken as 0.1 eV. The transitions between bands are smeared by 0.1 eV, and their lifetimes, which would smooth peaks and dips, are left out.", "A reflectance is a flat surface's at normal incidence, and the colour is that of its mirror reflection in daylight. They and ε are means over polarisations. The film is free-standing and has that mean ε, and the sunlight is AM1.5G. The sphere is far smaller than the wavelength, and a value for a range is a mean over photon energy.", "The lowest plasmon is taken as the first energy at which ε₁ rises through zero with an ε₂ under 2, or under 5 if that zero is sharp. The strongest peak of energy loss can lie far higher. Over 8 eV ε₁ often grazes zero, so the plasmon can be many eV wide, and another zero could have counted. Its energy hasn't been tested against measurement."], "structure": {"cell": {"a": 3.253, "c": 7.625}, "sites": [["Sc", "1a", 0, 0, 0], ["Zr", "1a", 0, 0, 0.4461], ["Pd", "1b", 0.5, 0.5, 0.2025], ["In", "1b", 0.5, 0.5, 0.7213]], "relaxed_in": "r²SCAN", "starting_structure": "a calculated one from the Alexandria database"}, "values": {"unscreened_plasma_energy_of_free_electrons_eV": 3.99, "least_unscreened_plasma_energy_over_polarisations_eV": 3.91, "polarisation_of_plasmon_and_onset": "none, as they are those of the mean ε", "lowest_plasmon_eV": 12.49, "interband_onset_eV": null, "reflectance_percent": {"450 nm": 45, "550 nm": 52, "633 nm": 53, "650 nm": 53}, "permittivity_at_633_nm": {"ε1": 0.56, "ε2": 19}, "interband_ε2": {"0.5 eV": 50, "0.75 eV": 39, "1 eV": 34, "1.25 eV": 21, "1.5 eV": 19, "2 eV": 19, "3 eV": 11, "5 eV": 12}, "colour_CIELAB": {"L*": 77, "a*": -1, "b*": 7, "C*": 7}, "sunlight_absorbed_by_an_opaque_piece_percent": 45, "daylight_through_a_10_nm_film_percent": 27, "width_of_hyperbolic_range_eV": 0.0, "absorption_of_a_small_sphere_in_water_um2_per_um3": {"400 to 700 nm": 18, "700 to 1350 nm": 6.2}, "mean_interband_ε2_from_800_to_2500_nm": 32}, "ground_state": {"method": "r²SCAN", "program": "dft", "energy_above_hull_meV_per_atom": 71, "magnetic_order": "none"}, "notes_on_the_results": {"notes": ["The free electrons' plasma energy is 3.99 eV (3.9 across c and 4.2 along c). The mean ε₁ first rises through zero at 1.43 eV, but with an ε₂ of 19 that is too damped to count as a plasmon. The lowest zero that is sharp, or has little loss, is the plasmon at 12.49 eV.", "Up to 8 eV, the mean ε₂ of the transitions between bands has a local peak of 13 at 4.3 eV. It is already over 1 at 0.3 eV, the lowest energy that is looked at, so no onset is given. A clear window, in which it stays under 1 just above the plasmon, is looked for only where the plasmon lies under 5 eV.", "At 633 nm, by axis, ε is 1.5 + 19i across c and −1.4 + 19i along c. Depending on the polarisation, it reflects 52% across c and 55% along c, a contrast of 3 points.", "The absorption of a small sphere of it in water has no strong, clear peak between 0.5 and 5 eV, but rises to 41 μm² per μm³ by 5 eV. The sphere's plasmon needs ε₁ near −3.5 and a small ε₂.", "From 4.57 eV to 5.19 eV, ε₁ is negative for one polarisation and positive for another, and that is the widest of several such stretches. But to count as hyperbolic it has to be larger in size than ε₂ in both, and no such range is 0.05 eV wide. Within that stretch it comes nearest at 5.07 eV, where ε is −1.9 + 12i across c and 2.1 + 13i along c."]}, "run_times": {"this_property": ["r²SCAN single point with independent-particle optics (4 atoms, 726 k-points, 363-point k-mesh for the optics, 67 bands, k·p interpolation between the k-points): 39 s on 4 vCPUs (AMD EPYC)."]}}